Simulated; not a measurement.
{"formula": "Sr2CoScO5", "space_group": "P2_1", "property": "band gap", "method": {"name": "HSE06, without phonons or spin–orbit coupling", "program": "dft", "known_error": "In our tests on 44 magnetic insulators of 3d metals, HSE06 missed the measured gap, mostly an edge of absorption, by 0.7 eV on average, and was usually too wide."}, "notes": ["Whether the gap is direct is judged in the zone of the magnetic cell, which is twice as large as the crystal's primitive cell and folds its bands.", "Excitations within a partly filled d shell can absorb light far below this gap.", "The remaining notes are on the crystal's structure and ground state.", "r²SCAN+U can choose the wrong magnetic order, or give one to a crystal that really has none.", "With a U, an order of the d orbitals can distort a crystal far more than it really does."], "structure": {"cell": {"a": 3.307, "b": 10.455, "c": 7.16, "beta": 103.15}, "sites": [["Sr", "2a", 0.1028, 0, 0.2191], ["Sr", "2a", 0.1411, 0.3681, 0.2814], ["Co", "2a", 0.4456, 0.2327, 0.9212], ["Sc", "2a", 0.218, 0.6587, 0.4202], ["O", "2a", 0.0509, 0.6444, 0.0983], ["O", "2a", 0.2837, 0.0287, 0.5736], ["O", "2a", 0.3148, 0.2898, 0.6422], ["O", "2a", 0.3584, 0.6794, 0.7076], ["O", "2a", 0.4869, 0.8918, 0.991]], "relaxed_in": "r²SCAN+U (U = 2.3 eV on Co)", "starting_structure": "a calculated one from the Alexandria database"}, "values": {"band_gap_eV": 3.43, "gap_type": "direct", "least_direct_gap_eV": 3.43, "sizes_of_the_largest_moments_within_atomic_spheres_μB": {"Co": 2.81, "O": 0.31}}, "ground_state": {"method": "r²SCAN+U", "program": "dft", "energy_above_hull_meV_per_atom": 76, "band_gap_eV": 2.19, "magnetic_order": "antiferromagnetic"}, "notes_on_the_results": {"notes": ["The remaining notes are on the crystal's structure and ground state.", "The crystal's relaxation began in space group Cmc2_1 with 18 atoms in the primitive cell, and didn't keep that symmetry."]}, "run_times": {"this_property": ["HSE06 single point with band energies (36 atoms, 20 k-points, bands at 9 k-points, spin-polarised): 1.9 min on 32 vCPUs (AMD EPYC)."]}}